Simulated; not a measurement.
{"formula": "MgTi3V5O16", "space_group": "P1", "property": "magnetic ordering temperature, exchange couplings and magnons", "method": {"name": "r²SCAN+U (U = 1.4 eV on Ti and 1 eV on V) fit to collinear orders' energies, with a classical Monte Carlo", "program": "The DFT code and UppASD 6.0.2", "known_error": "On oxides and fluorides with a U it was mostly too low, and came within a quarter of the measured ordering temperature for 7 of 9 in our first test but only 1 of 11 in a second, where it gave 0.1 to 2 times the measured one, and it was far too high for a ferromagnetic iodide."}, "notes": ["The Curie–Weiss temperature is much rougher than an ordering temperature, and can have the wrong sign where couplings compete.", "A coupling's neighbours are the number of such pairs that an atom of its first site has, on average.", "With a U the couplings and magnons may still be too strong. Classical spins order too low, which can hide that in the temperature.", "An element's sites are numbered as they come in the structure.", "The remaining notes are on the crystal's structure and ground state.", "In our tests on oxides, the gap in r²SCAN with a U missed measured ones by 0.5 eV on average, and was about as often too wide as too narrow.", "r²SCAN+U can choose the wrong magnetic order, or give one to a crystal that really has none."], "values": {"curie_temperature_K": 108, "mean_field_temperature_K": 253, "curie_weiss_temperature_K": 193, "model_keeps_the_order": true, "magnon_bandwidth_meV": 187, "spin_wave_stiffness_meV_Å2": 90, "exchange_stiffness_pJ_per_m": 0.93, "mean_spins_with_what_they_induce_μB": {"V1": 2.0, "V2": 1.0, "V3": 1.0, "V4": 2.0, "V5": 1.0}, "chief_couplings": [{"pair": "V3–V5", "distance_Å": 2.94, "neighbours": 1, "J_meV": 14.1}, {"pair": "V3–V5", "distance_Å": 2.96, "neighbours": 1, "J_meV": 9.9}, {"pair": "V3–V5", "distance_Å": 5.06, "neighbours": 1, "J_meV": -2.5}, {"pair": "V2–V5", "distance_Å": 3.19, "neighbours": 1, "J_meV": 4.1}, {"pair": "V2–V4", "distance_Å": 3.43, "neighbours": 1, "J_meV": 23.0}, {"pair": "V2–V4", "distance_Å": 3.54, "neighbours": 1, "J_meV": 22.5}, {"pair": "V1–V5", "distance_Å": 3.53, "neighbours": 1, "J_meV": 23.1}, {"pair": "V1–V5", "distance_Å": 3.53, "neighbours": 1, "J_meV": 16.0}, {"pair": "V1–V3", "distance_Å": 3.54, "neighbours": 1, "J_meV": 29.7}, {"pair": "V1–V3", "distance_Å": 3.54, "neighbours": 1, "J_meV": 6.3}, {"pair": "V3–V4", "distance_Å": 4.8, "neighbours": 1, "J_meV": 1.9}, {"pair": "V4–V5", "distance_Å": 4.9, "neighbours": 1, "J_meV": 1.5}]}, "structure": {"cell": {"a": 5.869, "b": 5.873, "c": 9.104, "alpha": 90.95, "beta": 89.69, "gamma": 119.61}, "sites": [["Mg", "1a", 0.0007, 0.0003, 0.0042], ["Ti", "1a", 0.3284, 0.161, 0.6688], ["Ti", "1a", 0.504, 0.5095, 0.17], ["Ti", "1a", 0.8081, 0.6731, 0.6619], ["V", "1a", 0.0014, 0.0165, 0.406], ["V", "1a", 0.3131, 0.6647, 0.8873], ["V", "1a", 0.5003, 0.0123, 0.1881], ["V", "1a", 0.8249, 0.1673, 0.6838], ["V", "1a", 0.9998, 0.5095, 0.19], ["O", "1a", 0.0018, 0.9935, 0.7923], ["O", "1a", 0.0159, 0.5081, 0.7907], ["O", "1a", 0.1371, 0.8581, 0.5476], ["O", "1a", 0.1374, 0.2855, 0.5524], ["O", "1a", 0.1889, 0.3775, 0.0481], ["O", "1a", 0.1913, 0.814, 0.0514], ["O", "1a", 0.3356, 0.1611, 0.2795], ["O", "1a", 0.3435, 0.6688, 0.2832], ["O", "1a", 0.4918, 0.9924, 0.786], ["O", "1a", 0.4935, 0.5116, 0.7852], ["O", "1a", 0.625, 0.8142, 0.0481], ["O", "1a", 0.6583, 0.339, 0.5728], ["O", "1a", 0.674, 0.3339, 0.0762], ["O", "1a", 0.7035, 0.8602, 0.5494], ["O", "1a", 0.8489, 0.6806, 0.2788], ["O", "1a", 0.8467, 0.1687, 0.2774]], "relaxed_in": "r²SCAN+U (U = 1.4 eV on Ti and 1 eV on V)", "starting_structure": "a calculated one from the Alexandria database"}, "ground_state": {"method": "r²SCAN+U", "program": "dft", "energy_above_hull_meV_per_atom": 80, "magnetic_order": "ferromagnetic"}, "notes_on_the_results": {"notes": ["The couplings are from the energies of collinear orders, with the relaxed crystal held. 24 runs were made, in cells of up to 50 atoms, of which 1 is left out, for moments that changed their sizes or directions. The k-meshes have 40 to 75 points.", "They are fitted to E = −Σ J e·e over pairs of unit vectors, so a positive J favours parallel spins. There are 16 couplings, out to 5.1 Å, which take in those of longer bonds. Of the couplings, 4 are too small to tell from none, and taken as none. The fit misses the energies by 0.38 meV per spin, where those energies span 44 meV per spin.", "All of one atom's couplings add up to: V1 +75.0, V2 +49.6, V3 +59.4, V4 +48.9, V5 +66.2 meV.", "In the model this order is stable against every small turn, so no spiral, canting or other order lies lower.", "The magnons are from linear spin-wave theory without anisotropy. Their stiffness is the geometric mean of three principal values that run from 32 to 220 meV Å².", "With the same couplings, quantum spins that all had one S would have mean-field and Curie–Weiss temperatures (S + 1)/S times as large as these classical ones. But the model's moments differ in size, and if the real spins do too, no such factor holds."]}, "run_times": {"this_property": ["r²SCAN+U single point, 24 runs (spin-polarised): from 18 s (25 atoms, 75 k-points) to 2.5 min (50 atoms, 45 k-points) on 16 vCPUs (AMD EPYC), summing to 28 min.", "UppASD, classical Heisenberg Monte Carlo temperature scan with the model's ground state and spin waves (5 spins and 12 couplings per cell, supercells of some thousands of spins): 23 s on 16 vCPUs (AMD EPYC).", "Together these used 7.6 vCPU-hours."]}}